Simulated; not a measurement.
{"formula": "NiPt3O6", "space_group": "Cmmm", "property": "lattice thermal conductivity", "of": {"temperature_K": 300}, "method": {"name": "harmonic phonons by finite displacements in r²SCAN+U", "program": "Our DFT code for the forces and phonopy 4.13 for the interpolation, with our own scripts for the force constants and sums", "known_error": "In our tests of r²SCAN, 11 of 136 crystals with a measured structure had an imaginary mode, and in 7 crystals whose lowest mode was at 20i to 73i cm⁻¹, VASP's lay within 9 cm⁻¹ of it."}, "notes": ["Wavevectors q are in the reciprocal axes of the conventional cell. After ≡ comes the shortest equivalent one.", "The values leave out spin–orbit coupling.", "The remaining notes are on the crystal's structure and ground state.", "In our tests on oxides of divalent Mn or Ni, the gap in r²SCAN with a U was mostly too narrow, by up to 1.8 eV.", "r²SCAN+U can choose the wrong magnetic order, or give one to a crystal that really has none."], "caution": "Some of these results are doubtful; see the notes after them.", "structure": {"cell": {"a": 7.145, "b": 9.889, "c": 3.159}, "sites": [["Ni", "2a", 0, 0, 0], ["Pt", "2b", 0.5, 0, 0], ["Pt", "4f", 0.25, 0.25, 0.5], ["O", "4j", 0, 0.147, 0.5], ["O", "8p", 0.2104, 0.3727, 0]], "relaxed_in": "r²SCAN+U (U = 2.4 eV on Ni)", "starting_structure": "a calculated one from the Materials Project"}, "values": {"conductivity_W_per_m_K": null}, "ground_state": {"method": "r²SCAN+U", "program": "our DFT code", "energy_above_hull_meV_per_atom": 0, "magnetic_order": "antiferromagnetic"}, "notes_on_the_results": {"notes": ["No conductivity was calculated, since the Boltzmann equation needs every phonon to be real.", "There are imaginary modes at 1 of the 8 wavevectors that were calculated. The lowest calculated mode is 69i cm⁻¹ at the zone-boundary point q = (1, 0, 0) ≡ (0, 1, 0). It has 73% of its kinetic energy on Pt and 27% on O. O moves furthest. So the crystal would distort at 0 K, unless zero-point motion prevents it. Heat can make such a structure stable, which harmonic phonons can't show."]}, "run_times": {"this_property": ["Our DFT code, r²SCAN+U single point, 66 runs (spin-polarised): from 28 s (20 atoms, 360 k-points) to 9.8 min (40 atoms, 180 k-points) on 16 vCPUs, summing to 4.6 h.", "Our DFT code, PBEsol+U single point, 4 runs (20 atoms, spin-polarised): from 11 s (3×3×3 k-mesh, light settings) to 17 s (48 k-points) on 4 vCPUs (AMD EPYC), summing to 55 s.", "Our DFT code, PBEsol+U single point, 2 runs (20 atoms, spin-polarised): 12 s (192 k-points) and 13 s (6×6×6 k-mesh) on 16 vCPUs (AMD EPYC).", "Our DFT code, PBEsol+U search for the lowest filling of the orbitals, 2 runs (20 atoms, 16 k-points, spin-polarised, light settings): 10 to 43 s each on 4 vCPUs (AMD EPYC).", "Our DFT code, PBEsol+U relaxation (20 atoms, 75 k-points, spin-polarised, 5 steps): 15 s on 16 vCPUs (AMD EPYC).", "Our DFT code, PBEsol+U single point with band energies, 2 runs (20 atoms, 192 k-points, spin-polarised): 25 s (bands at 30 k-points) and 28 s (bands at 104 k-points) on 16 vCPUs.", "Our DFT code, PBEsol+U DFPT permittivity and Born charges with their ground state (20 atoms, 192 k-points, 500-point k-mesh for the density and further k-points of its own for the field's response, spin-polarised): 9.4 min on 32 vCPUs (AMD EPYC).", "phonopy, phonon spectrum and thermal properties from given force constants (10 atoms): 3 s on 4 vCPUs (AMD EPYC).", "phonopy, phonon density of states from given force constants (10 atoms): 2 s on 4 vCPUs (AMD EPYC).", "Together these used 79 vCPU-hours."]}}